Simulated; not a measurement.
{"formula": "Ti3W2O12", "space_group": "Pbcn", "property": "Bader charges", "method": {"name": "r²SCAN, with Bader's analysis of the density", "program": "our DFT code", "known_error": "In our tests on over 100 crystals, our DFT code's and VASP's mean charges of an element differed by 0.01 e in the median, and by about 0.3 e at most, in perchlorates, where our DFT code's match a calculation with all the electrons."}, "notes": ["A Bader charge is not an oxidation state: in a salt it's usually smaller, and in an alloy it also counts how the atoms share the space.", "Our own script averages the atoms' charges, and gives any maximum of the density on a bond between two like atoms of a non-metal or metalloid to those atoms.", "The values leave out spin–orbit coupling.", "The remaining notes are on the crystal's structure and ground state.", "The gap in r²SCAN is typically 20 to 30% too narrow, by our tests."], "values": {"mean_charges_e": {"Ti": 2.3, "W": 3.25, "O": -1.12}, "mean_basin_volumes_Å3": {"Ti": 8.7, "W": 8.6, "O": 17.6}}, "structure": {"cell": {"a": 12.956, "b": 9.249, "c": 9.326}, "sites": [["Ti", "4c", 0, 0.025, 0.25], ["Ti", "8d", 0.1411, 0.3925, 0.615], ["W", "8d", 0.1208, 0.2481, 0.9677], ["O", "8d", 0.0219, 0.3146, 0.5668], ["O", "8d", 0.0676, 0.1383, 0.1222], ["O", "8d", 0.0915, 0.0895, 0.8415], ["O", "8d", 0.1373, 0.4132, 0.0842], ["O", "8d", 0.1628, 0.3559, 0.8034], ["O", "8d", 0.2459, 0.3146, 0.5052]], "relaxed_in": "r²SCAN", "starting_structure": "a calculated one from the Alexandria database"}, "ground_state": {"method": "r²SCAN", "program": "our DFT code", "energy_above_hull_meV_per_atom": 106, "magnetic_order": "none"}, "notes_on_the_results": {"notes": ["The basins leave out 9% of the cell, where the density is under 0.001 electrons per bohr³."]}, "run_times": {"this_property": ["Our DFT code, r²SCAN single point with Bader charges (68 atoms, 36 k-points): 45 s on 16 vCPUs (AMD EPYC)."]}}